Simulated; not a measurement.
{"formula": "AgInGeTe4", "space_group": "I-4", "property": "refractive index and optical absorption", "method": {"name": "r²SCAN+rVV10 by independent particles, moved to HSE06's gap, without excitons, local fields, phonons or spin–orbit coupling", "program": "dft", "known_error": "In our tests on 54 crystals with direct gaps over 1.2 eV, it missed the refractive index measured below the gap by 3% on average, while Abbe numbers were about a quarter too high, and absorption near the edge was often only half the measured."}, "notes": ["The onsets share the error of HSE06's gap. In our tests on 80 compounds of Cu or Ag, HSE06 missed the measured gap by 0.35 eV on average, and was usually too narrow.", "The remaining notes are on the crystal's structure and ground state.", "r²SCAN+rVV10 puts Cu's and Ag's filled d levels too high, so such a compound's gap is typically 0.6 to 1.1 eV too narrow, and can close.", "With spin–orbit coupling a gap in r²SCAN+rVV10 is usually too narrow, so it needn't be nearer the real one than the gap without."], "caution": "Some of these results are doubtful; see the notes after them.", "structure": {"cell": {"a": 6.145, "c": 11.901}, "sites": [["Ag", "2a", 0, 0, 0], ["In", "2c", 0, 0.5, 0.25], ["Ge", "2b", 0, 0, 0.5], ["Te", "8g", 0.2054, 0.2677, 0.6329]], "relaxed_in": "r²SCAN+rVV10", "starting_structure": "a guess, made by putting other elements into another crystal's structure, and relaxing or resizing it with learned potentials"}, "values": {"refractive_index_at_long_wavelengths": 3.27, "electronic_permittivity": 10.7, "refractive_index_at_589_nm": 4.18, "refractive_index_at_589_nm_by_polarisation": {"across c": 4.32, "along c": 3.91}, "birefringence_at_long_wavelengths": 0.025, "birefringence_at_589_nm": 0.402, "abbe_number": null, "onset_of_direct_absorption_at_1_per_μm_eV": 1.5, "onset_above_band_gap_eV": 0.15, "onset_of_direct_absorption_at_10_per_μm_eV": 1.92, "direct_absorption_at_589_nm_per_μm": 32, "efficiency_of_an_ideal_solar_cell_0.5_μm_thick_by_direct_absorption_percent": 28.0}, "ground_state": {"method": "r²SCAN+rVV10", "program": "dft", "energy_above_hull_meV_per_atom": 0, "magnetic_order": "none"}, "notes_on_the_results": {"notes": ["Every transition is moved up by 0.38 eV, which makes the least direct gap 1.44 eV, as in HSE06. The band gap in HSE06 is 1.35 eV, and without phonons nothing is absorbed between the two.", "The transition across r²SCAN+rVV10's least direct gap, at Γ, is allowed: its Kane energy 2|p|²/m is 6.54 eV, as a mean over polarisations (9.8 across c and 0.00 along c). That is summed over the 2 transitions within about 0.03 eV of the lowest. Another strong transition lies only 0.08 eV higher, and isn't counted.", "The polarisations' onsets lie close together: their spread, from where one reaches 1 per μm to where all do, is 0.07 eV.", "Up to 8 eV, the mean ε₂, smoothed, has peaks of 12 at 2.2 eV, 13 at 3.9 eV and 13 at 4.8 eV.", "Light of 589 nm lies above the direct gap, so the index there is the real part of a complex one, which we haven't tested and which can change fast with the wavelength. The mean index doesn't rise from 656 nm to 486, where it is 4.51 and 3.28, so it has no Abbe number.", "Sunlight (AM1.5G) offers 34.8 mA/cm² above the band gap of 1.35 eV, of which a film 500 nm thick on a mirror, with no reflection at its front, absorbs 29.1 by direct transitions. With only the radiative loss of a perfect absorber with that gap, a film's efficiency would be 28.0%.", "Spin–orbit coupling, which is left out, narrows the least direct gap by 0.31 eV, and may move the onsets by as much. A solar cell's efficiency could be far from this one."]}, "run_times": {"this_property": ["HSE06 single point with band energies (7 atoms, 75 k-points, bands at 2 k-points): 72 s on 16 vCPUs (Intel Xeon).", "HSE06 single point (7 atoms, 75 k-points): 54 s on 16 vCPUs (AMD EPYC).", "r²SCAN+rVV10 single point with independent-particle optics, 2 runs (7 atoms, 128 k-points): 36 s (1 k-point for the optics, 12 empty bands) and 2.7 min (40 empty bands) on 4 vCPUs (AMD EPYC).", "Together these used 47 vCPU-minutes."]}}